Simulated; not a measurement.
{"formula": "KBBr3", "space_group": "P2_1/c", "property": "refractive index and optical absorption", "method": {"name": "r²SCAN+rVV10 by independent particles, moved to HSE06's gap, without excitons, local fields, phonons or spin–orbit coupling", "program": "dft", "known_error": "In our tests on 54 crystals with direct gaps over 1.2 eV, it missed the refractive index measured below the gap by 3% on average, while Abbe numbers were about a quarter too high, and absorption near the edge was often only half the measured."}, "notes": ["The onsets rest on HSE06's gap, which is too narrow in such halides, and leave out excitons, which lower a real edge and so take back part of that error. In our tests on five, that gap lay from 1.5 eV under the measured edge of absorption to 0.3 above it.", "Coordinates of k are in the reciprocal axes of the conventional cell.", "The remaining notes are on the crystal's structure and ground state.", "The gap of a halide in r²SCAN+rVV10 is typically 25 to 35% too narrow, by our tests."], "structure": {"cell": {"a": 6.97, "b": 7.538, "c": 12.428, "beta": 123.22}, "sites": [["K", "4e", 0.2165, 0.0796, 0.2521], ["B", "4e", 0.0756, 0.5898, 0.0448], ["Br", "4e", 0.1407, 0.213, 0.9662], ["Br", "4e", 0.2694, 0.7, 0.9827], ["Br", "4e", 0.295, 0.5268, 0.2366]], "relaxed_in": "r²SCAN+rVV10", "starting_structure": "a calculated one from the Alexandria database"}, "values": {"refractive_index_at_long_wavelengths": 1.8, "electronic_permittivity": 3.26, "refractive_index_at_589_nm": 1.84, "refractive_index_at_589_nm_by_polarisation": {"along b": 1.8, "at 61° from c": 1.83, "at 28° from a": 1.87}, "birefringence_at_long_wavelengths": 0.066, "birefringence_at_589_nm": 0.072, "abbe_number": 37, "onset_of_direct_absorption_at_1_per_μm_eV": 5.7, "onset_above_band_gap_eV": 0.15, "onset_of_direct_absorption_at_10_per_μm_eV": 5.86, "direct_absorption_at_589_nm_per_μm": 0, "efficiency_of_an_ideal_solar_cell_0.5_μm_thick_by_direct_absorption_percent": 0.0}, "ground_state": {"method": "r²SCAN+rVV10", "program": "dft", "energy_above_hull_meV_per_atom": 20, "magnetic_order": "none"}, "notes_on_the_results": {"notes": ["Every transition is moved up by 0.79 eV, which makes the least direct gap 5.70 eV, as in HSE06. The band gap in HSE06 is 5.55 eV, and without phonons nothing is absorbed between the two.", "The transition across r²SCAN+rVV10's least direct gap, at the zone-boundary point k = (0, 0.5, 0.5), is allowed: its Kane energy 2|p|²/m is 1.13 eV, as a mean over polarisations. Several states lie at each end, and the Kane energy is summed over those at one end.", "Up to 13 eV, the mean ε₂, smoothed by 0.1 eV, has a peak of 6.3 at 9.7 eV."]}, "run_times": {"this_property": ["HSE06 single point with band energies (20 atoms, 12 k-points, bands at 9 k-points): 18 s on 16 vCPUs (AMD EPYC).", "r²SCAN+rVV10 single point with independent-particle optics (20 atoms, 36 k-points, 18-point k-mesh for the optics, 164 bands, k·p interpolation between the k-points): 29 s on 16 vCPUs (AMD EPYC).", "r²SCAN+rVV10 single point with independent-particle optics (20 atoms, 36 k-points, 1 k-point for the optics, 55 empty bands): 15 s on 16 vCPUs (AMD EPYC).", "Together these used 17 vCPU-minutes."]}}